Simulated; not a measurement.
{"fragment": "Ti(N(CH3)2)Cl2", "formula": "TiC2H6NCl2", "face": "Al₃Ti(110)", "about": "Part of a network of reactions for the thermal atomic layer deposition of Al3Ti on itself. The slab was cut from the crystal at rev-vdW-DF2's lattice (a = 3.833, c = 8.610 Å), and is 8.1 Å thick, with its lowest 57% of atoms held and Al outermost. In rev-vdW-DF2 it had the lowest surface energy of 23 endings of 9 low-index faces that aren't polar, each in its smallest cell, at chemical potentials midway between those of the film's equilibria with its two neighbouring solids. In rev-vdW-DF2's tests of this slab with Cl, CO and an adatom, a finer k-mesh than the energies' moved an energy of adsorption by up to 0.03 eV (1.9%), a wider cell (where the site was the same) by 0.007 eV (0.5%), and more held layers by 0.07 eV (4.5%), where the percentages are of those energies' mean size.", "method": "Plane-wave PAW DFT. rev-vdW-DF2 made the structures and vibrations, from starts that learned potentials proposed, and r²SCAN+rVV10, optB88-vdW and RPBE are single points on those structures. optB88-vdW is close kin to rev-vdW-DF2, so their agreement shows little, and RPBE has no dispersion, so it binds large fragments too weakly. A star marks what is adsorbed. Each fragment is alone in its cell on a clean face, where a film that grows is crowded and rough. Energies are electronic, with no zero-point energy unless they say so. The slab is Al66Ti18, with its lowest 48 atoms held, in a cell of 1.40 nm² by 25 Å, with a dipole correction. Its k-mesh is 2×2 shifted for structures and 3×3 shifted for energies, which are extrapolated from a Gaussian smearing of 0.2 eV. Each energy had a search for lower electronic states. rev-vdW-DF2's also tested for a magnet, and the other methods have spin only where it found one. Free molecules and solids were relaxed in rev-vdW-DF2 too, in cells and meshes of their own, and each method has one cutoff for them and the slab. Atoms count as bonded within 1.22 times the sum of their covalent radii plus 0.1 Å, and hollows of different stacking aren't told apart. Wavenumbers are with the slab held still, so by the reduced mass the stretch of a bond to one of its atoms is too low, by up to about half where that atom is much the lighter.", "search": "The learned potential PET-MAD relaxed 112 starts, which were made by docking it at random sites. It then tried 96 changes to the lowest. Another learned potential relaxed 144 more starts. DFT relaxed 5 of the proposed structures.", "known_errors": ["Against 9 binding energies of H, O and small molecules on Ru, Rh and Ir, derived from measurements, the mean absolute error was 0.33 eV (29% of the mean size) in rev-vdW-DF2, 0.49 (43%) in r²SCAN+rVV10, 0.33 (29%) in optB88-vdW and 0.29 (25%) in RPBE. In rev-vdW-DF2, all of them were too strong. RPBE's error is mostly that of NH₃ and two alkanes, which it binds too weakly or not at all. In rev-vdW-DF2, 7 differences between them of over 0.2 eV (0.61 on average) were 25% off, and 100% had the right sign. So rev-vdW-DF2 missed our pass mark (0.2 eV and 25%, with differences under 50% off and 85% right in sign). Trends between faces are barely tested. No measured case had a halogen, a precursor or a large ligand, or was on Mo or a compound.", "In all 26 whole reactions that were checked against tabulated enthalpies (of metal halides, carbonyls and RuO₄), all four methods put the way from the gaseous precursor to the film too far uphill, by a mean 1.6 to 1.9 eV a molecule (47% to 57% of the mean size). Their spread doesn't show this error, and how it's shared among the steps is unknown.", "A random 75 early fragments were searched again, about three times as hard and from another seed. In rev-vdW-DF2 that found a state over 0.1 eV lower (3% of a mean formation energy) in 6 of them, by at most 0.8 eV. The larger ones among them had had about 50 to 65 starts on PET-MAD, where later ones have 112."], "first_starts_that_became_something_else_on_PET-MAD": {"Ti(N(CH3)2)Cl* + Cl*": 1}, "formation_energy_eV": {"reaction": "Ti(solid) + 2 CH4(g) + NH3(g) + 2 HCl(g) → Ti(N(CH3)2)Cl2* + 3.5 H2(g)", "rev-vdW-DF2": -3.02, "r²SCAN+rVV10": -3.07, "optB88-vdW": -3.28, "RPBE": -1.36, "range": "1.92 eV, 72% of their mean size (0.26 eV without RPBE)", "signs": "agree"}, "in_rev-vdW-DF2": {"bonded": "Ti to 4 Al and 1 Ti; N to 1 Al; Cl to 1 Al", "bonds_to_the_slab_Å": {"Ti1–Ti(s)": [2.75], "Ti1–Al(s)": [2.83, 2.98, 2.99, 3.13], "N6–Al(s)": [2.0], "Cl12–Al(s)": [2.44]}, "own_bonds_Å": {"Ti1–N6": 2.09, "C2–N6": 1.48, "N6–C7": 1.48, "Ti1–Cl11": 2.25, "Ti1–Cl12": 2.39}, "bader_charge_e": -0.8, "bader_charges_e": {"Ti1": 1.3, "C2": 0.29, "N6": -1.35, "C7": 0.29, "Cl11": -0.62, "Cl12": -0.75}, "work_function_eV": {"clean": 4.3, "with_it": 4.16}, "d_band_centre_of_the_bonded_atoms_when_clean_eV": 1.23, "largest_move_of_a_slab_atom_Å": 0.17, "poses_and_their_eV_above_it_on_the_structures_mesh": [["Ti to 4 Al and 1 Ti; N to 1 Al; Cl to 1 Al", 0.0], ["Ti to 4 Al and 1 Ti; N to 1 Al; Cl to 1 Al (×2)", 0.01], ["Ti to 4 Al and 1 Ti; N to 1 Al; Cl to 1 Al (×2)", 0.08]], "structure_Å": "Ti1 0.00 0.00 1.52; C2 0.56 -2.66 2.91; H3 1.23 -3.53 3.01; H4 -0.37 -2.99 2.43; H5 0.31 -2.28 3.91; N6 1.21 -1.60 2.09; C7 2.48 -1.22 2.75; H8 3.14 -2.10 2.84; H9 2.29 -0.83 3.76; H10 3.01 -0.45 2.17; Cl11 -1.94 -0.19 2.66; Cl12 1.15 1.86 2.48; Ti(s) -0.09 0.11 -1.23; Al(s) -1.47 -2.06 -0.06; Al(s) 1.30 2.28 0.08; Al(s) 1.33 -2.09 0.15; Al(s) -1.47 2.26 -0.06"}, "run_times": ["a search for a fragment's poses with the learned potential PET-MAD (96 atoms): 496 s on 16 vCPUs (AMD EPYC).", "relaxations with a learned potential, and not DFT (96 atoms): 25 s on one shared H100.", "rev-vdW-DF2 relaxation of a slab, 6 runs (84 to 96 atoms): 22 to 591 s each on 16 vCPUs (AMD EPYC, Intel Xeon).", "rev-vdW-DF2 single point on a slab, with a search for lower electronic states, 4 runs (84 to 96 atoms): 16 to 472 s each on 16 vCPUs (AMD EPYC, Intel Xeon).", "r²SCAN+rVV10 single point on a slab, with a search for lower electronic states, 2 runs (84 to 96 atoms): 87 to 547 s each on 16 vCPUs (AMD EPYC, Intel Xeon).", "optB88-vdW single point on a slab, with a search for lower electronic states, 2 runs (84 to 96 atoms): 23 to 78 s each on 16 vCPUs (AMD EPYC, Intel Xeon).", "RPBE single point on a slab, with a search for lower electronic states, 2 runs (84 to 96 atoms): 21 to 50 s each on 16 vCPUs (AMD EPYC).", "rev-vdW-DF2 force constants of an adsorbate by finite differences in the DFT code, 2 runs (96 atoms): 401 to 1,512 s each on 16 vCPUs (AMD EPYC, Intel Xeon)."]}